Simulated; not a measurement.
{"formula": "K3Hg2Cl2F5", "space_group": "I4/mmm", "property": "band gap", "method": {"name": "HSE06, without phonons or spin–orbit coupling, but for the values that name the coupling", "program": "dft", "known_error": "In our tests on 150 semiconductors to which it gave 1 to 4 eV, HSE06 missed the measured gap by 0.3 eV on average, and was up to about 1 eV too narrow in ionic ones."}, "notes": ["The change that spin–orbit coupling makes to the gap is from HSE06 made self-consistent with it.", "In our tests on 16 gaps under 4 eV, HSE06 with the coupling was 0.2 eV narrower than measured on average, and it can be 1 eV narrower in an ionic crystal.", "Coordinates of k are in the reciprocal axes of the conventional cell."], "values": {"band_gap_eV": 3.02, "gap_type": "indirect", "valence_top_at": "zone-boundary point k = (0.5, 0.5, 0.5)", "conduction_bottom_at": "Γ", "least_direct_gap_eV": 4.1, "least_direct_gap_at": "Γ", "band_gap_with_spin_orbit_eV": 2.93, "least_direct_gap_with_spin_orbit_eV": 4.03}, "structure": {"cell": {"a": 4.602, "c": 23.669}, "sites": [["K", "2a", 0, 0, 0], ["K", "4e", 0, 0, 0.1637], ["Hg", "4e", 0, 0, 0.4058], ["Cl", "4e", 0, 0, 0.3], ["F", "2b", 0, 0, 0.5], ["F", "8g", 0, 0.5, 0.0864]], "relaxed_in": "r²SCAN", "starting_structure": "a calculated one from the Alexandria database"}, "ground_state": {"method": "r²SCAN", "program": "dft", "energy_above_hull_meV_per_atom": 20, "band_gap_eV": 1.96, "band_gap_with_spin_orbit_eV": 1.87, "magnetic_order": "none"}, "run_times": {"this_property": ["HSE06 single point with band energies, 2 runs (12 atoms): 8 s (25 k-points, bands at 1 k-point) and 20 s (49 k-points, bands at 5 k-points) on 16 vCPUs (Intel Xeon).", "HSE06+SOC single point with band energies (12 atoms, 25 k-points, bands at 1 k-point): 22 s on 16 vCPUs (AMD EPYC).", "Together these used 13 vCPU-minutes."]}}